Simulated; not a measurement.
{"formula": "Cs6AuBr2Cl3", "space_group": "C2/m", "property": "effective masses", "method": {"name": "r²SCAN+rVV10 without spin–orbit coupling or phonons, as the bare bands' conductivity masses, averaged over each edge's carriers at 300 K", "program": "The DFT code and BoltzTraP2 26.3.1", "known_error": "We have no test on bands as narrow as its holes', whose masses depend strongly on the functional, and whose real carriers often hop as small polarons, while in our tests the electrons' masses of 12 semiconductors were 8% off HSE06's."}, "notes": ["A carrier's mass is the harmonic mean over directions.", "The distance to the next band is the least at one k-point, among the states within 0.1 eV of the edge.", "Spin–orbit coupling on its heavy atoms can change the masses markedly.", "Values are capped at 50 mₑ. A heavier mass is only rough, and the interpolation's noise can make it far too light.", "Coordinates of k are in the reciprocal axes of the conventional cell.", "The remaining notes are on the crystal's structure and ground state.", "In our tests on compounds of Rh, Ir, Pd, Pt or Au with oxygen or a halogen, the gap in r²SCAN+rVV10 was typically 30 to 50% narrower than HSE06's, which may itself be too wide."], "structure": {"cell": {"a": 21.761, "b": 4.981, "c": 10.002, "beta": 103.37}, "sites": [["Cs", "4i", 0.164, 0, 0.5901], ["Cs", "4i", 0.1689, 0, 0.0757], ["Cs", "4i", 0.497, 0, 0.2562], ["Au", "2a", 0, 0, 0], ["Br", "4i", 0.3337, 0, 0.6673], ["Cl", "2c", 0, 0, 0.5], ["Cl", "4i", 0.3331, 0, 0.1668]], "relaxed_in": "r²SCAN+rVV10", "starting_structure": "a calculated one from the Alexandria database"}, "values": {"electron_mass_mₑ": 0.89, "electron_masses_by_direction_mₑ": {"along b": 0.56, "along c": 0.68, "normal to the bc plane": 12}, "electron_density_of_states_mass_mₑ": 1.2, "effective_density_of_conduction_states_at_300_K_per_cm3": 3.5e+19, "conduction_bottom_at": "zone-boundary point k = (0, 0, 0.5)", "distance_to_the_next_conduction_band_eV": 0.27, "hole_mass_mₑ": 5.8, "hole_masses_by_direction_mₑ": {"along b": 2.1, "at 2° from c": 26, "at 2° from the normal to the bc plane": "over 50"}, "hole_density_of_states_mass_mₑ": 6.1, "effective_density_of_valence_states_at_300_K_per_cm3": 3.8e+20, "valence_top_at": "zone-boundary point k = (0.5, 0.5, −0.5)", "distance_to_the_next_valence_band_eV": 0.91}, "ground_state": {"method": "r²SCAN+rVV10", "program": "dft", "energy_above_hull_meV_per_atom": 54, "magnetic_order": "none"}, "notes_on_the_results": {"notes": ["Holes, whose edge lies at the zone-boundary point k = (0.5, 0.5, −0.5): 2.12 mₑ along b, 26.1 at 2° from c and 200 at 2° from the normal to the bc plane, with a harmonic mean of 5.83. Their density-of-states mass, with all bands and valleys, is 6.14 mₑ. At the edge's own wavevector, the next band lies 0.99 eV lower. Among the states within 0.1 eV of the edge, that vertical distance falls to about 0.91 eV."]}, "run_times": {"this_property": ["r²SCAN+rVV10 single point with band energies, 5 runs (12 atoms, 24 k-points): from 10 s (bands at 35 k-points) to 48 s (bands at 320 k-points) on 16 vCPUs (Intel Xeon), summing to 2.6 min.", "r²SCAN+rVV10 single point with band energies (12 atoms, 24 k-points, bands at 1 k-point): 22 s on 4 vCPUs (Intel Xeon).", "BoltzTraP2, band interpolation and Boltzmann transport (12 atoms, 3 bands, 500 irreducible k-points): 5 s on 4 vCPUs (AMD EPYC).", "Together these used 43 vCPU-minutes."]}}